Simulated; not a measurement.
{"formula": "SrRuO3", "space_group": "P6_3/mmc", "property": "orbital make-up of the electronic states", "method": {"name": "r²SCAN, with Löwdin's projections of the states", "program": "our DFT code", "known_error": "In our tests on 61 crystals, our DFT code and VASP agreed within 0.05 eV on a centre and 1 point on a share nine times in ten, but another choice of orbitals often changes a share by 10 to 60% of itself, and typically moves a centre by 0.1 eV, or by 0.3 for an early metal's d and 0.7 for a metal's p."}, "notes": ["Our DFT code projects the states on free atoms' orbitals, made orthogonal by Löwdin's method, and our own script averages over energy, so counts and shares are approximate.", "A shell's centre is the mean energy of the middle 80% of its filled states, over all its element's atoms, and its marks are the means around their 10% and 90% points. Its count includes its share of the bonds, so a formally empty shell has one too.", "What a shell has below the lowest energy that is counted, as in the 2s bands of N, O and F, is left out, so its count can be short.", "Energies are from the Fermi level, and states are counted down to −12 eV. A shell may have gaps between its marks, so its centre is a mean and needn't be a level. Weight in a distant band can pull a mark far out, and the centre too.", "Densities of states are of both spins, and are converged to about 5%, except beside narrow peaks and in dips. Those at the Fermi level are averaged over about 0.1 eV, so beside a steep edge they take in its tail.", "The rest of the states lies in shells that aren't named, such as most elements' outer s, or in no orbital, as between the atoms. Most metals' empty p shells aren't projected on, so their neighbours' counts and shares take in part of that weight.", "The empty d shell of Sr is projected on for the shares, and not for the counts.", "The d shell of Sr is wide enough to take in part of the neighbours' states, so its weight at the Fermi level can be too high.", "The remaining notes are on the crystal's structure and ground state.", "Without a U, r²SCAN can turn an insulating oxide or halide with moments into a metal.", "r²SCAN can give a metal moments that are too large, or that the real one lacks, and can choose the wrong order."], "caution": "The crystal's structure or ground state is in some doubt; see the notes after the results.", "structure": {"cell": {"a": 5.584, "c": 9.354}, "sites": [["Sr", "2a", 0, 0, 0], ["Sr", "2c", "1/3", "2/3", 0.25], ["Ru", "4f", "1/3", "2/3", 0.6188], ["O", "6g", 0.5, 0, 0], ["O", "6h", 0.8295, 0.659, 0.25]], "relaxed_in": "r²SCAN", "starting_structure": "a calculated one from the Open Quantum Materials Database"}, "values": {"filled_shells": {"Ru 4d": {"electrons_per_atom": 5.9, "centre_eV": -4.39, "lower_mark_eV": -7.5, "upper_mark_eV": -0.7}, "O 2p": {"electrons_per_atom": 5.0, "centre_eV": -4.57, "lower_mark_eV": -7.2, "upper_mark_eV": -2.0}}, "states_at_the_fermi_level_per_eV_per_atom": 0.27, "mean_states_per_eV_per_atom_in_ranges_from_the_fermi_level": {"−1.5 to 0 eV": 0.37, "−0.3 to 0 eV": 0.22, "0 to 0.3 eV": 0.33, "0 to 1.5 eV": 0.28}, "shares_at_the_fermi_level_percent": {"Ru 4d": 65, "O 2p": 31, "Sr 4d": 2, "the rest": 2}, "states_at_the_fermi_level_per_eV_per_atom_of_its_element": {"Sr 4d": 0.029, "Ru 4d": 0.88, "O 2p": 0.14}}, "ground_state": {"method": "r²SCAN", "program": "our DFT code", "energy_above_hull_meV_per_atom": 44, "magnetic_order": "antiferromagnetic"}, "notes_on_the_results": {"notes": ["Within 1.5 eV of the Fermi level the density of states, per eV and atom and averaged over about 0.1 eV, is highest (0.72) at −0.85 eV. It stays above half of that from −1.08 to −0.53 eV. Within 1.5 eV of the Fermi level it is lowest (0.009) at +1.25 eV.", "The remaining notes are on the crystal's structure and ground state.", "The crystal lies 44 meV per atom above another structure of this formula, one from the Materials Project in space group Pnma.", "The ground state leaves out spin–orbit coupling, which is strong on Ru, and can change or remove the moments, and with them the order and any gap."]}, "run_times": {"this_property": ["Our DFT code, r²SCAN single point with density of states, 2 runs (20 atoms, 256 k-points, 1,372-point k-mesh for the density of states, spin-polarised): 65 to 89 s each on 16 vCPUs (AMD EPYC).", "Of these, the runs added for the analysis of the shells (methods run: r²SCAN) used 24 vCPU-minutes.", "Of these, the runs added for the analysis of the Fermi level (methods run: r²SCAN) used 17 vCPU-minutes.", "A calculation may also rest on runs that weren't added for it."]}}